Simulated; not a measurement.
{"formula": "Ba3Bi2RuO9", "space_group": "P-3c1", "property": "magnetic ground state among collinear orders", "method": {"name": "r²SCAN", "program": "dft", "known_error": "On oxides and halides that come out as metals without a U in our tests, it told rightly whether a magnet has a net moment or is an antiferromagnet in 25 of 44, and gave moments to 32 of 38 that have no magnetic order. Its competing phases and elements may have used any of our builds. Put on one zero, their energies agreed within 0.13 meV per atom in nine of ten, but about one magnetic run in fifty ended in another state."}, "notes": ["The moments are spins alone, and a site's is that within a sphere whose radius is about 0.4 of its atom's shortest bond. That holds only a third to three quarters of a 4d or 5d ion's spin.", "A label such as O2 counts that element's sites, in the structure's order.", "The values with spin–orbit coupling rest on a further run, with no atom moved and the spins started along c. All the others leave it out.", "Without a U, r²SCAN can turn an insulating oxide or halide with moments into a metal.", "The magnetic orders were compared without spin–orbit coupling, which is strong on Ru, and can change which is lowest.", "r²SCAN can give a metal moments that are too large, or that the real one lacks, and can choose the wrong order."], "caution": "Some of these results are doubtful; see the notes after them.", "values": {"magnetic_order": "antiferromagnetic", "kind_of_order_is_decided_in_this_method": true, "net_moment_μB_per_formula_unit": 0.0, "site_moments_μB": {"Ru": [1.63, -1.63], "O2": [0.11, -0.11]}, "with_spin_orbit": {"sizes_of_spin_moments_μB": {"Ru": 1.63}}, "without_it_on_the_same_k_points": {"sizes_of_spin_moments_μB": {"Ru": 1.63}}, "list_of_orders": [{"order": "the ground state's order (spins opposed in 2/3 of the Ru–Ru pairs at 6.08 Å and all at 7.35 Å)", "energy_meV_per_magnetic_atom": -11.0}, {"order": "spins opposed in 2/3 of the Ru–Ru pairs at 6.08 Å and half at 7.35 Å", "energy_meV_per_magnetic_atom": -10.9}, {"order": "spins opposed in 2/3 of the Ru–Ru pairs at 6.08 Å and none at 7.35 Å", "energy_meV_per_magnetic_atom": -10.2}, {"order": "spins opposed in none of the Ru–Ru pairs at 6.08 Å and all at 7.35 Å", "energy_meV_per_magnetic_atom": -3.8}, {"order": "parallel spins", "energy_meV_per_magnetic_atom": 0}]}, "structure": {"cell": {"a": 6.08, "c": 14.704}, "sites": [["Ba", "2a", 0, 0, 0.25], ["Ba", "4d", "1/3", "2/3", 0.0805], ["Bi", "4d", "1/3", "2/3", 0.3362], ["Ru", "2b", 0, 0, 0], ["O", "6f", 0.4565, 0, 0.25], ["O", "12g", 0.1011, 0.303, 0.9237]], "relaxed_in": "r²SCAN", "starting_structure": "a calculated one from the Open Quantum Materials Database"}, "ground_state": {"method": "r²SCAN", "program": "dft", "energy_above_hull_meV_per_atom": 20}, "notes_on_the_results": {"notes": ["By their coarse meshes of k-points, the list's energies can be several meV off.", "Another structure of this formula, one from the Materials Project in space group P-1, lies 18 meV per atom below the crystal.", "Spins are opposed in 2/3 of the Ru–Ru pairs at 6.08 Å and in all at 7.35 Å. The spins form alternating (012) layers, 4.3 Å apart. With its spins parallel, the net moment is 2.98 μB per formula unit, which counts the spin outside the spheres too.", "This is the lowest state found from nine collinear starts. The list's distances and energies, per Ru, are from rougher runs with fewer k-points, on the structure relaxed from parallel spins. With the full k-points, and relaxed only where that promised a gain, this state lies 9.8 meV per Ru below parallel spins. Relaxing this order promised next to no gain, so its structure is the one to which the parallel start relaxed. The list leaves out further states, from −2.3 up.", "By our own fit to the orders' energies, the Ru–Ru pairs at 6.08 Å favour opposed spins, yet this order has 1/3 of them parallel. So a non-collinear order, which this search leaves out, may be lower."]}}